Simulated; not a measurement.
{"formula": "Ni2MnTe3", "space_group": "P2_1/m", "property": "orbital make-up of the electronic states", "method": {"name": "r²SCAN+rVV10, with Löwdin's projections of the states", "program": "our DFT code", "known_error": "In our tests on 61 crystals, our DFT code and VASP agreed within 0.05 eV on a centre and 1 point on a share nine times in ten, but another choice of orbitals often changes a share by 10 to 60% of itself, and typically moves a centre by 0.1 eV, or by 0.3 for an early metal's d and 0.7 for a metal's p."}, "notes": ["Our DFT code projects the states on free atoms' orbitals, made orthogonal by Löwdin's method, and our own script averages over energy, so counts and shares are approximate.", "A shell's centre is the mean energy of the middle 80% of its filled states, over all its element's atoms, and its marks are the means around their 10% and 90% points. Its count includes its share of the bonds, so a formally empty shell has one too.", "Energies are from the Fermi level, and states are counted down to −12 eV, or −17 for Te 5s and Te 5p. A shell may have gaps between its marks, so its centre is a mean and needn't be a level. Weight in a distant band can pull a mark far out, and the centre too.", "Densities of states are of both spins, and are converged to about 5%, except beside narrow peaks and in dips. Those at the Fermi level are averaged over about 0.1 eV, so beside a steep edge they take in its tail.", "The rest of the states lies in shells that aren't named, such as most elements' outer s, or in no orbital, as between the atoms. Most metals' empty p shells aren't projected on, so their neighbours' counts and shares take in part of that weight.", "These states are calculated without spin–orbit coupling, which would split Te 5p.", "The remaining notes are on the crystal's structure and ground state.", "r²SCAN+rVV10 can give a metal moments that are too large, or that the real one lacks, and can choose the wrong order."], "caution": "The crystal's structure or ground state is in some doubt; see the notes after the results.", "structure": {"cell": {"a": 7.312, "b": 3.778, "c": 9.917, "beta": 105.44}, "sites": [["Ni", "2e", 0.0424, 0.25, 0.4264], ["Ni", "2e", 0.5994, 0.25, 0.0917], ["Mn", "2e", 0.203, 0.25, 0.7026], ["Te", "2e", 0.5765, 0.25, 0.8357], ["Te", "2e", 0.7296, 0.25, 0.5002], ["Te", "2e", 0.9558, 0.25, 0.1647]], "relaxed_in": "r²SCAN+rVV10", "starting_structure": "a calculated one from the Open Quantum Materials Database"}, "values": {"filled_shells": {"Ni 3d": {"electrons_per_atom": 8.9, "centre_eV": -2.01, "lower_mark_eV": -3.8, "upper_mark_eV": -0.6}, "Mn 3d": {"electrons_per_atom": 5.6, "centre_eV": -3.06, "lower_mark_eV": -4.6, "upper_mark_eV": -1.1}, "Te 5s": {"electrons_per_atom": 1.9, "centre_eV": -11.67, "lower_mark_eV": -12.6, "upper_mark_eV": -7.2}, "Te 5p": {"electrons_per_atom": 4.4, "centre_eV": -3.4, "lower_mark_eV": -5.6, "upper_mark_eV": -0.7}}, "states_at_the_fermi_level_per_eV_per_atom": 0.62, "mean_states_per_eV_per_atom_in_ranges_from_the_fermi_level": {"−1.5 to 0 eV": 1.06, "−0.3 to 0 eV": 0.86, "0 to 0.3 eV": 0.54, "0 to 1.5 eV": 0.44}, "shares_at_the_fermi_level_percent": {"Ni 3d": 46, "Te 5p": 38, "Mn 3d": 9, "Te 5s": 1, "the rest": 5}, "states_at_the_fermi_level_per_eV_per_atom_of_its_element": {"Ni 3d": 0.86, "Mn 3d": 0.35, "Te 5s": 0.012, "Te 5p": 0.48}}, "ground_state": {"method": "r²SCAN+rVV10", "program": "our DFT code", "energy_above_hull_meV_per_atom": 49, "magnetic_order": "ferrimagnetic", "kind_of_order_is_decided_in_this_method": false}, "notes_on_the_results": {"notes": ["Within 1.5 eV of the Fermi level the density of states, per eV and atom and averaged over about 0.1 eV, is highest (1.57) at −1.35 eV. Within 1.5 eV of the Fermi level it is lowest (0.32) at +1.20 eV.", "The remaining notes are on the crystal's structure and ground state.", "The magnetic order is undecided, since the lowest states are too close to rank with confidence."]}, "run_times": {"this_property": ["Our DFT code, r²SCAN+rVV10 single point with density of states (12 atoms, 200 k-points, 1,190-point k-mesh for the density of states, spin-polarised): 4.4 min on 16 vCPUs (Intel Xeon)."]}}